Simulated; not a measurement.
{"series": "an adatom's exchange into the top layer, as the dopant changes (its sublattice: cation sites; crystal: AlAs; face: (110); cover: none)", "what_changes": "the dopant", "about": "These values are gathered from the members' own records, and the series may have further members that aren't given here. A pair of members is compared in the methods that have both. The methods disagree on it if two put it in opposite orders, each by more than any stated margin, and it's otherwise too close to tell if one is within that margin. Signs are counted likewise. A percentage is null where the mean size is within the margin. Agreement between methods doesn't show that they're right.", "quantities": [{"quantity": "the barrier from the lowest earlier minimum on the surface to the saddle, in eV", "methods_and_checks": ["Plane-wave PAW DFT on slabs in the DFT code, with no zero-point terms. A learned potential proposed the structures, r²SCAN+rVV10 converged them, and any other method is a single point on those. This sort of step hasn't been checked against measurements. Where 17 of our saddles' energies from the gas were set against experiments, mostly for small molecules on silicon and metals, r²SCAN+rVV10 was off by 0.38 eV on average (70% of their mean size), and too low in 16. On the same structures the error was 0.30 eV (55%) in rev-vdW-DF2, 0.28 eV (51%) in RPBE. RPBE has no dispersion term, so can put a state that dispersion binds, as it does a large adsorbed molecule, far too high. The methods' agreement is therefore also counted without it."], "members": [{"member": "Be", "r²SCAN+rVV10": 0.6, "HSE06-D3(BJ)": 0.55, "rev-vdW-DF2": 0.45, "RPBE": 0.42}, {"member": "Ga", "r²SCAN+rVV10": 1.44, "HSE06-D3(BJ)": 1.48, "rev-vdW-DF2": 1.33, "RPBE": 1.35}, {"member": "In", "r²SCAN+rVV10": 1.67, "HSE06-D3(BJ)": 1.71, "rev-vdW-DF2": 1.52, "RPBE": 1.57}, {"member": "Mg", "r²SCAN+rVV10": 1.5, "HSE06-D3(BJ)": 1.6, "rev-vdW-DF2": 1.38, "RPBE": 1.34}, {"member": "Si", "note": "Its own record lists a doubt. ", "r²SCAN+rVV10": 1.39, "HSE06-D3(BJ)": 1.41, "rev-vdW-DF2": 1.15, "RPBE": 1.09}, {"member": "Sn", "note": "Its own record lists a doubt. ", "r²SCAN+rVV10": 1.63, "HSE06-D3(BJ)": 1.61, "rev-vdW-DF2": 1.43, "RPBE": 1.39}, {"member": "Zn", "r²SCAN+rVV10": 1.56, "HSE06-D3(BJ)": 1.62, "rev-vdW-DF2": 1.52, "RPBE": 1.51}], "agreement": {"margin": 0.03, "all methods but RPBE": {"on_each_member's_sign": {"agree": 7, "disagree": 0}, "on_each_pair's_order": {"agree": 17, "disagree": 1, "too_close_to_tell": 3}}, "all methods": {"on_each_member's_sign": {"agree": 7, "disagree": 0}, "on_each_pair's_order": {"agree": 16, "disagree": 1, "too_close_to_tell": 4}}, "HSE06-D3(BJ) against r²SCAN+rVV10": {"on_each_member's_sign": {"agree": 7, "disagree": 0}, "on_each_pair's_order": {"agree": 18, "disagree": 0, "too_close_to_tell": 3}, "mean_difference": 0.0271, "mean_absolute_difference_as_percent_of_the_mean_size": 3.4, "mean_absolute_difference_in_changes_between_members_as_percent_of_their_mean_size": 16.5}, "rev-vdW-DF2 against r²SCAN+rVV10": {"on_each_member's_sign": {"agree": 7, "disagree": 0}, "on_each_pair's_order": {"agree": 19, "disagree": 1, "too_close_to_tell": 1}, "mean_difference": -0.144, "mean_absolute_difference_as_percent_of_the_mean_size": 10.3, "mean_absolute_difference_in_changes_between_members_as_percent_of_their_mean_size": 21.3}, "RPBE against r²SCAN+rVV10": {"on_each_member's_sign": {"agree": 7, "disagree": 0}, "on_each_pair's_order": {"agree": 19, "disagree": 1, "too_close_to_tell": 1}, "mean_difference": -0.16, "mean_absolute_difference_as_percent_of_the_mean_size": 11.4, "mean_absolute_difference_in_changes_between_members_as_percent_of_their_mean_size": 29.7}}}, {"quantity": "the largest rise on the whole way from the reactants to the products, any desorption included, in eV", "methods_and_checks": ["Plane-wave PAW DFT on slabs in the DFT code, with no zero-point terms. A learned potential proposed the structures, r²SCAN+rVV10 converged them, and any other method is a single point on those. This sort of step hasn't been checked against measurements. Where 17 of our saddles' energies from the gas were set against experiments, mostly for small molecules on silicon and metals, r²SCAN+rVV10 was off by 0.38 eV on average (70% of their mean size), and too low in 16. On the same structures the error was 0.30 eV (55%) in rev-vdW-DF2, 0.28 eV (51%) in RPBE. RPBE has no dispersion term, so can put a state that dispersion binds, as it does a large adsorbed molecule, far too high. The methods' agreement is therefore also counted without it."], "members": [{"member": "Be", "r²SCAN+rVV10": 0.6, "HSE06-D3(BJ)": 0.55, "rev-vdW-DF2": 0.45, "RPBE": 0.42}, {"member": "Ga", "r²SCAN+rVV10": 1.44, "HSE06-D3(BJ)": 1.48, "rev-vdW-DF2": 1.33, "RPBE": 1.35}, {"member": "In", "r²SCAN+rVV10": 1.67, "HSE06-D3(BJ)": 1.71, "rev-vdW-DF2": 1.52, "RPBE": 1.57}, {"member": "Mg", "r²SCAN+rVV10": 1.5, "HSE06-D3(BJ)": 1.6, "rev-vdW-DF2": 1.38, "RPBE": 1.34}, {"member": "Si", "note": "Its own record lists a doubt. ", "r²SCAN+rVV10": 1.39, "HSE06-D3(BJ)": 1.41, "rev-vdW-DF2": 1.15, "RPBE": 1.09}, {"member": "Sn", "note": "Its own record lists a doubt. ", "r²SCAN+rVV10": 1.63, "HSE06-D3(BJ)": 1.61, "rev-vdW-DF2": 1.43, "RPBE": 1.39}, {"member": "Zn", "r²SCAN+rVV10": 1.56, "HSE06-D3(BJ)": 1.62, "rev-vdW-DF2": 1.52, "RPBE": 1.51}], "agreement": {"margin": 0.03, "all methods but RPBE": {"on_each_member's_sign": {"agree": 7, "disagree": 0}, "on_each_pair's_order": {"agree": 17, "disagree": 1, "too_close_to_tell": 3}}, "all methods": {"on_each_member's_sign": {"agree": 7, "disagree": 0}, "on_each_pair's_order": {"agree": 16, "disagree": 1, "too_close_to_tell": 4}}, "HSE06-D3(BJ) against r²SCAN+rVV10": {"on_each_member's_sign": {"agree": 7, "disagree": 0}, "on_each_pair's_order": {"agree": 18, "disagree": 0, "too_close_to_tell": 3}, "mean_difference": 0.0271, "mean_absolute_difference_as_percent_of_the_mean_size": 3.4, "mean_absolute_difference_in_changes_between_members_as_percent_of_their_mean_size": 16.5}, "rev-vdW-DF2 against r²SCAN+rVV10": {"on_each_member's_sign": {"agree": 7, "disagree": 0}, "on_each_pair's_order": {"agree": 19, "disagree": 1, "too_close_to_tell": 1}, "mean_difference": -0.144, "mean_absolute_difference_as_percent_of_the_mean_size": 10.3, "mean_absolute_difference_in_changes_between_members_as_percent_of_their_mean_size": 21.3}, "RPBE against r²SCAN+rVV10": {"on_each_member's_sign": {"agree": 7, "disagree": 0}, "on_each_pair's_order": {"agree": 19, "disagree": 1, "too_close_to_tell": 1}, "mean_difference": -0.16, "mean_absolute_difference_as_percent_of_the_mean_size": 11.4, "mean_absolute_difference_in_changes_between_members_as_percent_of_their_mean_size": 29.7}}}, {"quantity": "the reaction energy, in eV", "methods_and_checks": ["Plane-wave PAW DFT on slabs in the DFT code, with no zero-point terms. A learned potential proposed the structures, r²SCAN+rVV10 converged them, and any other method is a single point on those. This sort of step hasn't been checked against measurements. Where 17 of our saddles' energies from the gas were set against experiments, mostly for small molecules on silicon and metals, r²SCAN+rVV10 was off by 0.38 eV on average (70% of their mean size), and too low in 16. On the same structures the error was 0.30 eV (55%) in rev-vdW-DF2, 0.28 eV (51%) in RPBE. RPBE has no dispersion term, so can put a state that dispersion binds, as it does a large adsorbed molecule, far too high. The methods' agreement is therefore also counted without it."], "members": [{"member": "Be", "r²SCAN+rVV10": -0.91, "HSE06-D3(BJ)": -0.95, "rev-vdW-DF2": -0.93, "RPBE": -0.95}, {"member": "Ga", "r²SCAN+rVV10": 0.64, "HSE06-D3(BJ)": 0.62, "rev-vdW-DF2": 0.69, "RPBE": 0.62}, {"member": "In", "r²SCAN+rVV10": 1.0, "HSE06-D3(BJ)": 0.95, "rev-vdW-DF2": 1.04, "RPBE": 1.04}, {"member": "Mg", "r²SCAN+rVV10": -0.28, "HSE06-D3(BJ)": -0.29, "rev-vdW-DF2": -0.2, "RPBE": -0.23}, {"member": "Si", "note": "Its own record lists a doubt. ", "r²SCAN+rVV10": 0.01, "HSE06-D3(BJ)": -0.01, "rev-vdW-DF2": -0.12, "RPBE": -0.12}, {"member": "Sn", "note": "Its own record lists a doubt. ", "r²SCAN+rVV10": 0.4, "HSE06-D3(BJ)": 0.29, "rev-vdW-DF2": 0.29, "RPBE": 0.33}, {"member": "Zn", "r²SCAN+rVV10": 0.14, "HSE06-D3(BJ)": 0.11, "rev-vdW-DF2": 0.22, "RPBE": 0.19}], "agreement": {"margin": 0.03, "all methods but RPBE": {"on_each_member's_sign": {"agree": 6, "disagree": 0, "too_close_to_tell": 1}, "on_each_pair's_order": {"agree": 21, "disagree": 0}}, "all methods": {"on_each_member's_sign": {"agree": 6, "disagree": 0, "too_close_to_tell": 1}, "on_each_pair's_order": {"agree": 21, "disagree": 0}}, "HSE06-D3(BJ) against r²SCAN+rVV10": {"on_each_member's_sign": {"agree": 6, "disagree": 0, "too_close_to_tell": 1}, "on_each_pair's_order": {"agree": 21, "disagree": 0}, "mean_difference": -0.04, "mean_absolute_difference_as_percent_of_the_mean_size": 8.3, "mean_absolute_difference_in_changes_between_members_as_percent_of_their_mean_size": 4.8}, "rev-vdW-DF2 against r²SCAN+rVV10": {"on_each_member's_sign": {"agree": 6, "disagree": 0, "too_close_to_tell": 1}, "on_each_pair's_order": {"agree": 21, "disagree": 0}, "mean_difference": -0.00143, "mean_absolute_difference_as_percent_of_the_mean_size": 15.1, "mean_absolute_difference_in_changes_between_members_as_percent_of_their_mean_size": 13.6}, "RPBE against r²SCAN+rVV10": {"on_each_member's_sign": {"agree": 6, "disagree": 0, "too_close_to_tell": 1}, "on_each_pair's_order": {"agree": 21, "disagree": 0}, "mean_difference": -0.0171, "mean_absolute_difference_as_percent_of_the_mean_size": 11.8, "mean_absolute_difference_in_changes_between_members_as_percent_of_their_mean_size": 10.8}}}]}